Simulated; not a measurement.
{"formula": "MnIrAl2", "space_group": "I4/mmm", "property": "Mössbauer parameters", "of": {"nucleus": "193Ir"}, "method": {"name": "r²SCAN", "program": "dft", "known_error": "These runs use the DFT code's usual PAW data, as the ground state did."}, "notes": ["The hyperfine field rests on the calculated magnetic order, leaves out its orbital and dipolar parts, which can be as large, and isn't given as a value. It has hardly been tested at this nucleus, and may be several times off.", "Spin–orbit coupling is left out, which can move the gradients at and beside Ir. In our tests it moved some heavy elements' by next to nothing, and Bi's in Bi₂Se₃ by over half.", "The gradients are those of the magnetic state, whose order, uneven filling of the orbitals or slight distortion can give a site a gradient or an asymmetry that the structure's symmetry forbids.", "The line was fitted to shifts from −2.26 to +0.26 mm/s, so one outside that range may be further off.", "The remaining notes are on the crystal's structure and ground state.", "r²SCAN can give a metal moments that are too large, or that the real one lacks, and can choose the wrong order."], "structure": {"cell": {"a": 4.049, "c": 6.674}, "sites": [["Mn", "2a", 0, 0, 0], ["Ir", "2b", 0, 0, 0.5], ["Al", "4d", 0, 0.5, 0.25]], "relaxed_in": "r²SCAN", "starting_structure": "a calculated one from the Alexandria database"}, "values": {"sites": {"Ir": {"isomer_shift_mm_per_s": 0.29, "quadrupole_splitting_mm_per_s": 2.67, "Vzz_1e21_V_per_m2": 17.3, "asymmetry": 0, "Vzz_axis": "along c", "contact_hyperfine_field_T": null}}}, "ground_state": {"method": "r²SCAN", "program": "dft", "energy_above_hull_meV_per_atom": 29, "magnetic_order": "antiferromagnetic"}, "notes_on_the_results": {"notes": ["The parameters are for atoms at rest. Velocities are for the γ ray of 73 keV. The splitting has the sign of eQVzz, for the ground level's tabulated quadrupole moment Q of +751 mb (Stone, IAEA, INDC(NDS)-0833, 2021).", "At Ir the calculation gives a contact hyperfine field of size 118.8 T.", "By Löwdin's projections in the DFT code, Ir's d orbitals hold 8.18 electrons, and dxy + dx²−y² − (dxz + dyz)/2 − dz² is +0.08, with z along the axis of Vzz. These counts move charge from anions to cations, so they compare only between sites with like neighbours, and to about 0.03 electron. A positive imbalance makes Vzz more positive, but uneven p orbitals, which aren't counted, often outweigh it.", "The isomer shift is against Ir metal, from the density at the nucleus by a straight line that is fitted to the measured shifts of 7 sites. So few sites make the known error itself unsure, and five of them are complex ions, which we calculated in salts of our own choice.", "The remaining notes are on the crystal's structure and ground state.", "The crystal's relaxation began in space group Fm-3m with 4 atoms in the primitive cell, and didn't keep that symmetry."]}, "run_times": {"this_property": ["r²SCAN single point with electric field gradients (8 atoms, 3,528 k-points, spin-polarised): 48 s on 4 vCPUs (Intel Xeon).", "r²SCAN single point with electric field gradients on a coarser k-mesh as a check (8 atoms, 1,690 k-points, spin-polarised): 50 s on 4 vCPUs (Intel Xeon).", "r²SCAN single point (8 atoms, 810 k-points, spin-polarised): 18 s on 4 vCPUs (AMD EPYC).", "Together these used 7.7 vCPU-minutes."]}}